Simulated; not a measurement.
{"formula": "KLiBeS2", "space_group": "I-4m2", "property": "band gap", "method": {"name": "HSE06, without phonons or spin–orbit coupling, but for the values that name the coupling", "program": "dft", "known_error": "In our tests on crystals other than halides to which it gave 4 to 6 eV, HSE06 missed 14 measured band gaps by 0.4 eV on average, nearly always too narrow, and 28 edges of absorption by as much, either way."}, "notes": ["HSE06's band edges were sought on its k-mesh, at points where the ground state's bands lie at or near their edges, and where its own levels pointed to a narrower gap. So a place that symmetry doesn't fix is usually taken from those bands, and is only rough.", "Coordinates of k are in the reciprocal axes of the conventional cell."], "structure": {"cell": {"a": 3.745, "c": 12.981}, "sites": [["K", "2a", 0, 0, 0], ["Li", "2c", 0, 0.5, 0.25], ["Be", "2d", 0, 0.5, 0.75], ["S", "4e", 0, 0, 0.345]], "relaxed_in": "r²SCAN", "starting_structure": "a calculated one, made by putting other elements into a structure from the Materials Project or the Crystallography Open Database and relaxing it with the learned potential PET-OMat"}, "values": {"band_gap_eV": 4.2, "gap_type": "indirect", "valence_top_at": "near k = (0.17, 0.17, 0)", "conduction_bottom_at": "zone-boundary point k = (0, 0, 1)", "least_direct_gap_eV": 4.24, "least_direct_gap_at": "zone-boundary point k = (0, 0, 1)", "band_gap_with_spin_orbit_eV": 4.19}, "ground_state": {"method": "r²SCAN", "program": "dft", "energy_above_hull_meV_per_atom": 45, "band_gap_eV": 3.69, "magnetic_order": "none"}, "notes_on_the_results": {"notes": ["The gap with spin–orbit coupling is HSE06's, less the 0.01 eV that the coupling takes from the gap in r²SCAN on this structure."]}, "run_times": {"this_property": ["HSE06 single point with band energies (5 atoms, 75 k-points, bands at 3 k-points): 4 s on 16 vCPUs (AMD EPYC).", "r²SCAN+SOC single point with band energies (5 atoms, 100 k-points, with a search for the band edges over many further k-points): 8 s on 16 vCPUs (Intel Xeon).", "Together these used 3.2 vCPU-minutes.", "Of these, the runs added for a study of the band edges with spin–orbit coupling (methods run: r²SCAN+SOC) used 2.1 vCPU-minutes.", "A calculation may also rest on runs that weren't added for it."]}}